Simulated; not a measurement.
{"formula": "Rb2AuIBr6", "space_group": "P2_1/c", "property": "Mössbauer parameters", "of": {"nucleus": "197Au"}, "method": {"name": "r²SCAN+rVV10", "program": "dft", "known_error": "Those of linear gold(I) were 11 to 38% too small, and those of square-planar gold(III) up to 1.9 mm/s off, most of all where the measured one is near zero."}, "notes": ["Spin–orbit coupling is left out, which can move the gradients at and beside Au and I. In our tests it moved some heavy elements' by next to nothing, and Bi's in Bi₂Se₃ by over half.", "The remaining notes are on the crystal's structure and ground state.", "In our tests on compounds of Rh, Ir, Pd, Pt or Au with oxygen or a halogen, the gap in r²SCAN+rVV10 was typically 30 to 50% narrower than HSE06's, which may itself be too wide.", "With spin–orbit coupling a gap in r²SCAN+rVV10 is usually too narrow, so it needn't be nearer the real one than the gap without."], "values": {"sites": {"Au": {"isomer_shift_mm_per_s": null, "quadrupole_splitting_mm_per_s": 0.55, "Vzz_1e21_V_per_m2": 5.14, "asymmetry": 0.07, "Vzz_axis": "at 85° to its shortest bond (to Br)"}}}, "structure": {"cell": {"a": 9.989, "b": 6.434, "c": 12.575, "beta": 118.83}, "sites": [["Rb", "4e", 0.2546, 0.0469, 0.7802], ["Au", "2a", 0, 0, 0], ["I", "2d", 0.5, 0, 0.5], ["Br", "4e", 0.0947, 0.5509, 0.7175], ["Br", "4e", 0.1485, 0.699, 0.9979], ["Br", "4e", 0.3883, 0.2018, 0.0908]], "relaxed_in": "r²SCAN+rVV10", "starting_structure": "a calculated one from the Alexandria database"}, "ground_state": {"method": "r²SCAN+rVV10", "program": "dft", "energy_above_hull_meV_per_atom": 9, "magnetic_order": "none"}, "notes_on_the_results": {"notes": ["The parameters are for atoms at rest. Velocities are for the γ ray of 77.3 keV. The splitting has the sign of eQVzz, for the ground level's tabulated quadrupole moment Q of +547 mb (Stone, IAEA, INDC(NDS)-0833, 2021).", "At Au the isomer shift comes out as +0.63 mm/s.", "By Löwdin's projections in the DFT code, Au's d orbitals hold 9.37 electrons, and dxy + dx²−y² − (dxz + dyz)/2 − dz² is −0.49, with z along the axis of Vzz. These counts move charge from anions to cations, so they compare only between sites with like neighbours, and to about 0.03 electron. A positive imbalance makes Vzz more positive, but uneven p orbitals, which aren't counted, often outweigh it.", "The isomer shift is against a source in Pt, from the density at the nucleus by a straight line that is fitted to the measured shifts of 12 sites. It misses those by nearly a fifth of their range, so the shift isn't given as a value."]}, "run_times": {"this_property": ["r²SCAN+rVV10 single point with electric field gradients (20 atoms, 60 k-points): 26 s on 4 vCPUs (Intel Xeon).", "r²SCAN+rVV10 single point (20 atoms, 60 k-points): 29 s on 16 vCPUs (Intel Xeon).", "Together these used 9.5 vCPU-minutes."]}}